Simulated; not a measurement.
{"formula": "Sr4Au2Bi5", "space_group": "P2/m", "property": "orbital make-up of the electronic states", "method": {"name": "r²SCAN+rVV10, with Löwdin's projections of the states", "program": "our DFT code", "known_error": "In our tests on 61 crystals, our DFT code and VASP agreed within 0.05 eV on a centre and 1 point on a share nine times in ten, but another choice of orbitals often changes a share by 10 to 60% of itself, and typically moves a centre by 0.1 eV, or by 0.3 for an early metal's d and 0.7 for a metal's p."}, "notes": ["Our DFT code projects the states on free atoms' orbitals, made orthogonal by Löwdin's method, and our own script averages over energy, so counts and shares are approximate.", "A shell's centre is the mean energy of the middle 80% of its filled states, over all its element's atoms, and its marks are the means around their 10% and 90% points. Its count includes its share of the bonds, so a formally empty shell has one too.", "Energies are from the Fermi level, and states are counted down to −12 eV, or −17 for Bi 6s and Bi 6p. A shell may have gaps between its marks, so its centre is a mean and needn't be a level. Weight in a distant band can pull a mark far out, and the centre too.", "Densities of states are of both spins, and are converged to about 5%, except beside narrow peaks and in dips. Those at the Fermi level are averaged over about 0.1 eV, so beside a steep edge they take in its tail.", "The rest of the states lies in shells that aren't named, such as most elements' outer s, or in no orbital, as between the atoms. Most metals' empty p shells aren't projected on, so their neighbours' counts and shares take in part of that weight.", "The empty d shell of Sr is projected on for the shares, and not for the counts.", "The d shell of Sr is wide enough to take in part of the neighbours' states, so its weight at the Fermi level can be too high.", "These states are calculated without spin–orbit coupling, which would split Au 5d and Bi 6p."], "structure": {"cell": {"a": 8.436, "b": 3.894, "c": 10.41, "beta": 89.62}, "sites": [["Sr", "2m", 0.2436, 0, 0.5763], ["Sr", "2m", 0.3228, 0, 0.122], ["Au", "2n", 0.4282, 0.5, 0.38], ["Bi", "1b", 0, 0.5, 0], ["Bi", "2n", 0.0873, 0.5, 0.3157], ["Bi", "2n", 0.3361, 0.5, 0.8377]], "relaxed_in": "r²SCAN+rVV10", "starting_structure": "a calculated one from the Alexandria database"}, "values": {"filled_shells": {"Au 5d": {"electrons_per_atom": 9.8, "centre_eV": -4.5, "lower_mark_eV": -5.2, "upper_mark_eV": -3.5}, "Bi 6s": {"electrons_per_atom": 1.9, "centre_eV": -10.77, "lower_mark_eV": -11.7, "upper_mark_eV": -7.5}, "Bi 6p": {"electrons_per_atom": 3.9, "centre_eV": -2.18, "lower_mark_eV": -4.4, "upper_mark_eV": -0.5}}, "states_at_the_fermi_level_per_eV_per_atom": 0.4, "mean_states_per_eV_per_atom_in_ranges_from_the_fermi_level": {"−1.5 to 0 eV": 0.51, "−0.3 to 0 eV": 0.39, "0 to 0.3 eV": 0.42, "0 to 1.5 eV": 0.46}, "shares_at_the_fermi_level_percent": {"Bi 6p": 56, "Sr 4d": 25, "Bi 6s": 3, "Au 5d": 2, "the rest": 14}, "states_at_the_fermi_level_per_eV_per_atom_of_its_element": {"Sr 4d": 0.28, "Au 5d": 0.049, "Bi 6s": 0.022, "Bi 6p": 0.49}}, "ground_state": {"method": "r²SCAN+rVV10", "program": "our DFT code", "energy_above_hull_meV_per_atom": 128, "magnetic_order": "none"}, "notes_on_the_results": {"notes": ["Within 1.5 eV of the Fermi level the density of states, per eV and atom and averaged over about 0.1 eV, is highest (0.57) at −0.90 eV. Within 1.5 eV of the Fermi level it is lowest (0.38) at −0.10 eV."]}, "run_times": {"this_property": ["Our DFT code, r²SCAN+rVV10 single point with density of states, 2 runs (11 atoms, 180 k-points, 952-point k-mesh for the density of states): 46 to 93 s each on 16 vCPUs.", "Of these, the runs added for the analysis of the shells (methods run: r²SCAN+rVV10) used 12 vCPU-minutes.", "Of these, the runs added for the analysis of the Fermi level (methods run: r²SCAN+rVV10) used 25 vCPU-minutes.", "A calculation may also rest on runs that weren't added for it."]}}